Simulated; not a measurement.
{"formula": "ScVC2", "space_group": "P6_3/mmc", "property": "band gap", "method": {"name": "HSE06, without phonons or spin–orbit coupling", "program": "dft", "known_error": "In our tests HSE06 closed several narrow gaps, of up to 0.3 eV, and an optical one of 0.75 eV. A zero can also be false where the real crystal has a lower symmetry."}, "values": {"band_gap_eV": 0.0}, "structure": {"cell": {"a": 3.277, "c": 9.119}, "sites": [["Sc", "2a", 0, 0, 0], ["V", "2c", "1/3", "2/3", 0.25], ["C", "4f", "1/3", "2/3", 0.6626]], "relaxed_in": "r²SCAN", "starting_structure": "a calculated one from the Alexandria database"}, "ground_state": {"method": "r²SCAN", "program": "dft", "energy_above_hull_meV_per_atom": 0, "band_gap_eV": 0.0, "magnetic_order": "none"}, "run_times": {"this_property": ["HSE06 single point with band energies (8 atoms, 192 k-points, bands at 9 k-points): 82 s on 16 vCPUs (AMD EPYC)."]}}